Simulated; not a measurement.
{"formula": "Hf2ON2", "space_group": "I4/mmm", "property": "band gap under pressure", "method": {"name": "r²SCAN, from cells of slightly less and more volume with the shape and atoms relaxed, at 0 K", "program": "dft", "known_error": "In our tests of r²SCAN on nine mostly stiff crystals without moments, the gap's dE/d ln V was on average 1.0 eV from the measured one and its dE/dP 7 meV per GPa, though a soft crystal's error per GPa can be many times that."}, "notes": ["The slopes leave out spin–orbit coupling, which can change them.", "The remaining notes are on the crystal's structure and ground state.", "The gap in r²SCAN is typically 20 to 30% too narrow, by our tests."], "caution": "Some of these results are doubtful; see the notes after them.", "values": {"gap_slope_with_pressure_meV_per_GPa": 4.9, "gap_slope_with_log_volume_eV": -0.82, "least_direct_gap_slope_with_log_volume_eV": -0.94, "hydrostatic_bulk_modulus_GPa": 167}, "structure": {"cell": {"a": 3.991, "c": 10.852}, "sites": [["Hf", "4e", 0, 0, 0.179], ["O", "2a", 0, 0, 0], ["N", "4d", 0, 0.5, 0.25]], "relaxed_in": "r²SCAN", "starting_structure": "a calculated one from the Open Quantum Materials Database"}, "ground_state": {"method": "r²SCAN", "program": "dft", "energy_above_hull_meV_per_atom": 46, "band_gap_eV": 2.34, "band_gap_with_spin_orbit_eV": 2.36, "magnetic_order": "none"}, "notes_on_the_results": {"notes": ["With 2% less and more volume (steps of 0.02 in ln V), and the shape and atoms relaxed, the pressure changes by +3.47 and −3.21 GPa, which is a bulk modulus of 167 GPa. Each 1% of volume changes a by 0.38% and c by 0.24%.", "The r²SCAN gap changes by +16 meV when squeezed and by −17 meV when stretched, so dE/d ln V is −0.82 eV and dE/dP is 4.9 meV per GPa.", "The least direct gap changes by +18 meV when squeezed and by −19 meV when stretched, so its dE/d ln V is −0.94 eV and its dE/dP is 5.6 meV per GPa.", "A slope of under 1 eV in the volume is within the method's error, so even its sign is unsure.", "The remaining notes are on the crystal's structure and ground state.", "The crystal's relaxation began in space group C2/m with 5 atoms in the primitive cell, and ended within 0.03 Å of the higher symmetry of space group I4/mmm.", "The crystal lies 46 meV per atom above another structure of this formula, one from the Materials Project in space group P1."]}, "run_times": {"this_property": ["r²SCAN relaxation in a fixed cell, 5 runs (5 atoms, 512 k-points): from 8 s (2 steps) to 30 s (3 steps) on 4 vCPUs, summing to 76 s.", "r²SCAN single point with band energies, 3 runs (5 atoms, 128 k-points, bands at 41 k-points): 3 to 5 s each on 4 vCPUs, summing to 11 s.", "Together these used 5.8 vCPU-minutes."]}}